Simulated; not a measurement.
{"formula": "Sc2Co5Zn5", "space_group": "Pmmm", "property": "relaxed structure and formation energy", "method": {"name": "r²SCAN", "program": "dft", "known_error": "On magnetic metals in our tests, it missed measured formation enthalpies by 0.08 eV per atom and volumes by 2% on average. Its competing phases and elements may have used any of our builds. Put on one zero, their energies agreed within 0.13 meV per atom in nine of ten, but about one magnetic run in fifty ended in another state."}, "notes": ["A learned potential took the relaxation's first steps, and DFT finished it. No distortion of lower symmetry was looked for, except any that an order of spins or orbitals brings, so the crystal may be unstable against one.", "The hull is built from a list of measured and predicted phases of these elements, in the same method. Most of those were relaxed by a learned potential and then loosely by DFT, which in a few left the potential's cell as it was.", "In our tests the cohesive energies of 22 transition metals missed by 0.4 eV per atom on average, and a compound carries its elements' errors in proportion.", "The states at the Fermi level are averaged over about 0.1 eV.", "A label such as Sc1 counts that element's sites, in the structure's order.", "The formation energy is relative to hcp Sc (ferromagnetic in r²SCAN, unlike the real metal; the moments lower that metal by about 40 meV per Sc atom), ferromagnetic fcc Co (lower in r²SCAN than its usual form) and hcp Zn.", "Our list of phases has no other structure of this formula, so none was compared.", "r²SCAN puts the magnetic metals Cr, Fe and Co too low in energy beside many of their compounds, so one that has been made can seem unstable, most of all where that element is among its competing phases. In our tests, the formation energies of CoSb, Co₂P, Zr₂Co, HfCo₂, FeGe, FeSi and Cr₃Si lay about 0.1 to 0.2 eV per atom above measured ones, but those of Pt's alloys with Cr or Fe (CrPt₃, FePt, FePt₃ and Fe₃Pt) lay about as far below.", "r²SCAN can give a metal moments that are too large, or that the real one lacks, and can choose the wrong order."], "values": {"formation_energy_eV_per_atom": -0.129, "energy_above_hull_meV_per_atom": 94, "cohesive_energy_eV_per_atom": 3.38, "band_gap_eV": 0.0, "states_at_fermi_level_per_eV_per_atom": 0.5, "unenhanced_sommerfeld_coefficient_mJ_per_K2_per_mol_of_atoms": 1.18, "density_g_per_cm3": 6.95, "volume_Å3_per_atom": 14.16, "magnetic_order": "ferromagnetic", "kind_of_order_is_decided_in_this_method": true, "net_moment_μB_per_formula_unit": 6.56, "dimensions_of_bonding": 3, "is_polar": false, "nearest_neighbours_Å": {"Co–Co": 2.41, "Co–Zn": 2.46, "Sc–Zn": 2.78}, "neighbours": {"Sc1": "10 Zn (2 at 2.84, 4 at 2.86 and 4 at 3.17 Å) and 8 Co at 3.25 Å", "Sc2": "6 Zn (2 at 2.78 and 4 at 2.83 Å) and 12 Co (8 at 3.15 and 4 at 3.17 Å)", "Co1": "4 Co at 2.41 Å, 4 Zn at 2.51 Å and 4 Sc at 3.17 Å [distorted icosahedron]", "Co2": "3 Co (2 at 2.41 and 1 at 2.44 Å), 5 Zn (2 at 2.46, 2 at 2.47 and 1 at 2.52 Å) and 4 Sc (2 at 3.15 and 2 at 3.25 Å) [icosahedron]", "Zn1": "4 Co at 2.52 Å, 4 Zn at 2.55 Å and 4 Sc at 3.17 Å [distorted icosahedron]", "Zn2": "6 Co (4 at 2.46 and 2 at 2.51 Å), 3 Zn (2 at 2.76 and 1 at 2.92 Å) and 3 Sc (2 at 2.83 and 1 at 2.84 Å)", "Zn3": "4 Co at 2.47 Å, 5 Zn (2 at 2.55, 2 at 2.76 and 1 at 3.04 Å) and 3 Sc (1 at 2.78 and 2 at 2.86 Å)"}, "lowest_mixture_of_other_formulas": [{"formula": "ScZn3", "space_group": "Pnma", "share_of_atoms": 0.542, "formation_energy_eV_per_atom": -0.359, "structure_is_by_analogy": true}, {"formula": "Co", "share_of_atoms": 0.333}, {"formula": "Sc3Co8Zn", "space_group": "R3m", "share_of_atoms": 0.125, "formation_energy_eV_per_atom": -0.224, "structure_is_from": "OQMD"}], "energy_above_that_mixture_meV_per_atom": 94}, "structure": {"cell": {"a": 4.081, "b": 4.843, "c": 8.596}, "sites": [["Sc", "1a", 0, 0, 0], ["Sc", "1g", 0, 0.5, 0.5], ["Co", "1d", 0.5, 0, 0.5], ["Co", "4v", 0.5, 0.2517, 0.2578], ["Zn", "1f", 0.5, 0.5, 0], ["Zn", "2q", 0, 0, 0.3302], ["Zn", "2r", 0, 0.5, 0.1771]], "relaxed_in": "r²SCAN", "before_relaxation": {"source": "a calculated one from the Alexandria database", "space_group": "Pmmm", "cell": {"a": 4.069, "b": 4.9, "c": 8.656}, "sites": [["Sc", "1a", 0, 0, 0], ["Sc", "1g", 0, 0.5, 0.5], ["Co", "1d", 0.5, 0, 0.5], ["Co", "4v", 0.5, 0.2549, 0.2606], ["Zn", "1f", 0.5, 0.5, 0], ["Zn", "2q", 0, 0, 0.3313], ["Zn", "2r", 0, 0.5, 0.1756]]}}, "run_times": {"relaxation_and_ground_state": ["The learned potential PET-OMat, first guess at the structure, which DFT may not use (12 atoms): 13 s on 4 vCPUs (AMD EPYC).", "r²SCAN single point, 8 runs (12 atoms): from 15 s (180 k-points, light settings) to 60 s (180 k-points, spin-polarised, light settings) on 4 vCPUs (Intel Xeon), summing to 4.4 min.", "r²SCAN single point, 19 runs (spin-polarised): from 9 s (24 atoms, 108 k-points, light settings) to 76 s (24 atoms, 252 k-points) on 16 vCPUs, summing to 7.1 min.", "r²SCAN relaxation, 4 runs (spin-polarised): from 48 s (12 atoms, 252 k-points, 5 steps) to 83 s (24 atoms, 140 k-points, 5 steps) on 16 vCPUs (Intel Xeon), summing to 4.4 min.", "r²SCAN single point with band energies (12 atoms, 504 k-points, bands at 236 k-points, spin-polarised): 49 s on 16 vCPUs (Intel Xeon).", "Together these used 3.6 vCPU-hours."]}}